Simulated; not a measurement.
{"formula": "AlBr3", "space_group": "P2_1/c", "property": "relaxed structure and ground state", "method": {"name": "PBEsol", "program": "dft", "in_general": "The crystal is relaxed with density functional theory in a plane-wave PAW code, using PBEsol, a GGA functional, with spin. DFT starts from a learned potential's guess (PET-MAD or PET-OMat) where that lies near the starting structure, and from the starting structure too where the guess goes far. A few collinear magnetic orders are tried wherever a moment survives, and the relaxation keeps the starting symmetry unless such an order lowers it. All this is at 0 K, for perfectly ordered crystals, without zero-point energy, spin–orbit coupling, a Hubbard U or long-range dispersion forces."}, "values": {"volume_Å3_per_atom": 39.3, "density_g_per_cm3": 2.82, "formation_energy_eV_per_atom": -1.058, "band_gap_eV": 4.07, "least_direct_gap_eV": 4.09, "magnetic_order": "none"}, "structure": {"cell": {"a": 7.269, "b": 10.25, "c": 8.46, "beta": 94.04}, "sites": [["Al", "4e", 0.1999, 0.0703, 0.0575], ["Br", "4e", 0.0956, 0.5543, 0.3254], ["Br", "4e", 0.2473, 0.2198, 0.4938], ["Br", "4e", 0.408, 0.5457, 0.7095]], "relaxed_in": "PBEsol", "starting_structure": "a measured one from the Crystallography Open Database", "before_relaxation": {"space_group": "P2_1/c", "cell": {"a": 7.525, "b": 7.095, "c": 10.301, "beta": 96.45}, "sites": [["Al", "4e", 0.1975, 0.0918, 0.0508], ["Br", "4e", 0.0815, 0.5686, 0.3537], ["Br", "4e", 0.2499, 0.1075, 0.5096], ["Br", "4e", 0.4007, 0.5847, 0.6676]]}}, "measured": ["The calculation began from the structure of COD 1557154 (Acta Chemica Scandinavica, 1997, doi:10.3891/acta.chem.scand.51-0442)."], "notes_on_the_results": {"notes": ["Relaxed AlBr₃: space group P2_1/c, 16 atoms in the primitive cell, 39.30 Å³ per atom, 2.82 g/cm³", "Neighbours: Al has 4 Br (2 at 2.25, 1 at 2.42 and 1 at 2.43 Å) [AlBr₄ tetrahedron, angles 93 to 122°]. Br1 has 2 Al at 2.42 and 2.43 Å (87° apart). Br2 has 1 Al at 2.25 Å. Br3 has 1 Al at 2.25 Å. The shortest Al–Al distance is 3.33 Å.", "The strongest bonds, judged by their lengths, form separate Al₂Br₆ groups, and the shortest contact between those is Al–Br at 3.77 Å.", "DFT ends in this structure from a learned potential's guess, which lay near the starting structure.", "Formation energy: −1.058 eV per atom, from fcc Al (space group Fm-3m) and solid Br₂ (space group Cmce).", "Magnetism: no moments survive from a start with parallel spins.", "Band gap (PBEsol): 4.07 eV, indirect, from a point near k = (0.38, 0, 0.2) to Γ. The least direct gap is 4.09 eV, at Γ. Here k is in the reciprocal axes of the conventional cell."]}, "run_times": {"this_calculation": ["PBEsol single point (16 atoms, 18 k-points, spin-polarised): 12 s on 4 vCPUs (AMD EPYC).", "PBEsol relaxation, 2 runs (16 atoms): 10 s (16 k-points, 2 steps) and 36 s (18 k-points, 16 steps) on 4 vCPUs (Intel Xeon).", "PBEsol relaxation (16 atoms, 60 k-points, 2 steps): 6 s on 16 vCPUs (Intel Xeon).", "PBEsol single point with band energies (16 atoms, 16 k-points, bands at 69 k-points): 9 s on 16 vCPUs (Intel Xeon).", "PBEsol single point with band energies, 2 runs (16 atoms, 16 k-points): 6 s (bands at 10 k-points) and 7 s (bands at 16 k-points) on 4 vCPUs (Intel Xeon).", "Together these used 8.7 vCPU-minutes."]}}